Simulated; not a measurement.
{"formula": "Cs2TiP4O13", "space_group": "P-1", "property": "orbital make-up of the electronic states", "method": {"name": "r²SCAN, with Löwdin's projections of the states", "program": "our DFT code", "known_error": "In our tests on 61 crystals, our DFT code and VASP agreed within 0.05 eV on a centre and 1 point on a share nine times in ten, but another choice of orbitals often changes a share by 10 to 60% of itself, and typically moves a centre by 0.1 eV, or by 0.3 for an early metal's d and 0.7 for a metal's p."}, "notes": ["Our DFT code projects the states on free atoms' orbitals, made orthogonal by Löwdin's method, and our own script averages over energy, so counts and shares are approximate.", "A shell's centre is the mean energy of the middle 80% of its filled states, over all its element's atoms, and its marks are the means around their 10% and 90% points. Its count includes its share of the bonds, so a formally empty shell has one too.", "What a shell has below the lowest energy that is counted, as in the 2s bands of N, O and F, is left out, so its count can be short.", "Energies are from the valence-band top, and states are counted down to −12 eV, or −17 for Cs 5p. A shell may have gaps between its marks, so its centre is a mean and needn't be a level. Weight in a distant band can pull a mark far out, and the centre too.", "The shares of the highest filled and the lowest empty state are means over any states that are degenerate with them. Those within 0.3 eV can differ, since a flatter band nearby can outweigh that state.", "The rest of the states lies in shells that aren't named, such as most elements' outer s, or in no orbital, as between the atoms. Most metals' empty p shells aren't projected on, so their neighbours' counts and shares take in part of that weight.", "The empty d shell of Cs isn't projected on, so the other atoms' shares take in part of that weight.", "These states are calculated without spin–orbit coupling, which would split Cs 5p.", "The remaining notes are on the crystal's structure and ground state.", "In a wide-gap oxide of Ti, V, Nb, Ta, Mo or W, the gap in r²SCAN is typically 0 to 15% below the measured edge of absorption, by our tests."], "values": {"filled_shells": {"Cs 5p": {"electrons_per_atom": 6.0, "centre_eV": -5.33, "lower_mark_eV": -5.8, "upper_mark_eV": -4.2}, "Ti 3d": {"electrons_per_atom": 1.9, "centre_eV": -3.97, "lower_mark_eV": -6.8, "upper_mark_eV": -1.2}, "P 3p": {"electrons_per_atom": 1.1, "centre_eV": -5.37, "lower_mark_eV": -9.5, "upper_mark_eV": -1.6}, "O 2p": {"electrons_per_atom": 5.0, "centre_eV": -2.8, "lower_mark_eV": -6.9, "upper_mark_eV": -0.4}}, "shares_within_0.3_eV_of_the_valence_band_top_percent": {"O 2p": 96, "P 3p": 1, "Ti 3d": 1, "the rest": 3}, "shares_within_0.3_eV_of_the_conduction_band_bottom_percent": {"Ti 3d": 82, "O 2p": 13, "P 3p": 2, "the rest": 3}, "shares_of_the_highest_filled_state_percent": {"O 2p": 95, "Ti 3d": 2, "P 3p": 1, "the rest": 3}, "shares_of_the_lowest_empty_state_percent": {"Ti 3d": 82, "O 2p": 11, "P 3p": 3, "the rest": 4}}, "structure": {"cell": {"a": 5.151, "b": 8.012, "c": 15.839, "alpha": 84.51, "beta": 84.09, "gamma": 80.34}, "sites": [["Cs", "2i", 0.1771, 0.2449, 0.4886], ["Cs", "2i", 0.231, 0.1977, 0.9702], ["Ti", "2i", 0.0543, 0.4363, 0.2398], ["P", "2i", 0.1663, 0.9114, 0.695], ["P", "2i", 0.1845, 0.8207, 0.2134], ["P", "2i", 0.3768, 0.7272, 0.8511], ["P", "2i", 0.4793, 0.5939, 0.3367], ["O", "2i", 0.0134, 0.0981, 0.711], ["O", "2i", 0.0387, 0.2078, 0.2917], ["O", "2i", 0.0644, 0.6692, 0.1925], ["O", "2i", 0.2118, 0.5925, 0.8328], ["O", "2i", 0.2245, 0.4735, 0.673], ["O", "2i", 0.2386, 0.9429, 0.1413], ["O", "2i", 0.2887, 0.8091, 0.9312], ["O", "2i", 0.3133, 0.9209, 0.6106], ["O", "2i", 0.3223, 0.4602, 0.3117], ["O", "2i", 0.3296, 0.3507, 0.1544], ["O", "2i", 0.3513, 0.8688, 0.7706], ["O", "2i", 0.38, 0.66, 0.4199], ["O", "2i", 0.4423, 0.7462, 0.2601]], "relaxed_in": "r²SCAN", "starting_structure": "a measured one from the Crystallography Open Database"}, "ground_state": {"method": "r²SCAN", "program": "our DFT code", "energy_above_hull_meV_per_atom": 0, "magnetic_order": "none"}, "notes_on_the_results": {"notes": ["The highest energy at which Cs 5p holds most of the states is −5.10 eV, with no empty range between that and the next filled states."]}, "run_times": {"this_property": ["Our DFT code, r²SCAN single point with density of states (40 atoms, 60 k-points, 308-point k-mesh for the density of states): 2.2 min on 16 vCPUs (AMD EPYC)."]}}